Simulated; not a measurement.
{"material": "amorphous In₅₀Ga₃₀Ge₂₀ oxide", "nominal_atomic_percent": {"Ga": 11.54, "Ge": 7.69, "In": 19.23, "O": 61.54}, "how_its_cells_were_made": "The learned potential PET-MAD-S 1.6 cooled 6 melts of about 100 atoms (starting temperature 3300 to 4000 K) at 73 to 88 K/ps, with its pressure corrected to DFT's, to 45% of their starting temperature, and then to 300 K in a few ps. VASP, in r²SCAN+rVV10 without spin, then relaxed each glass's atoms and volume at 0 K. Springs kept the hot anions from pairing. So fast a quench leaves more disorder than a real glass has, and the composition may really crystallise or unmix.", "cell": "Number 1 of 6. One cell's values scatter about the glass's.", "atoms_in_the_cell": {"Ga": 11, "Ge": 8, "In": 19, "O": 61}, "structure": {"method": "A learned potential's quench, last relaxed in r²SCAN+rVV10 by our DFT code.", "cubic_cell_side_angstrom": 10.857, "positions_angstrom": {"Ga": [[10.66, 6.54, 8.32], [7.56, 0.35, 7.27], [8.28, 3.0, 4.01], [4.03, 4.1, 9.47], [8.4, 4.53, 0.97], [0.09, 0.43, 7.45], [3.57, 4.43, 1.33], [2.61, 9.97, 9.63], [2.77, 0.01, 4.26], [10.6, 0.38, 0.14], [2.42, 6.79, 9.78]], "Ge": [[7.67, 9.91, 9.98], [4.52, 7.04, 7.93], [6.39, 6.53, 5.44], [0.26, 1.22, 3.13], [7.39, 3.7, 6.68], [0.52, 7.35, 4.37], [8.77, 6.13, 3.37], [7.17, 0.04, 4.06]], "In": [[5.75, 6.98, 0.33], [4.9, 2.96, 4.06], [9.43, 9.17, 2.19], [3.01, 1.13, 0.97], [0.78, 4.08, 3.22], [8.48, 2.33, 9.35], [3.54, 6.03, 4.37], [2.62, 2.93, 6.24], [2.49, 8.46, 1.77], [5.46, 9.73, 2.03], [10.6, 3.78, 6.78], [7.82, 6.08, 8.78], [4.98, 9.39, 6.12], [6.22, 2.21, 0.85], [1.69, 8.8, 6.93], [5.03, 1.43, 8.64], [10.57, 6.63, 0.72], [8.88, 8.6, 6.2], [0.74, 3.8, 10.36]], "O": [[4.61, 7.88, 1.86], [5.01, 0.84, 1.66], [9.57, 6.64, 9.83], [1.15, 4.15, 5.27], [5.5, 3.07, 9.92], [10.0, 8.44, 4.21], [6.66, 3.2, 5.07], [0.96, 7.03, 6.01], [10.29, 4.54, 1.09], [8.15, 4.54, 2.86], [6.77, 8.22, 5.99], [0.46, 4.75, 8.46], [2.59, 4.95, 2.74], [6.63, 5.34, 6.84], [5.6, 6.17, 3.93], [8.9, 3.63, 5.69], [1.68, 10.52, 8.17], [10.59, 9.65, 6.7], [5.01, 3.52, 2.08], [3.92, 0.33, 10.03], [2.98, 8.37, 10.57], [7.05, 0.73, 9.96], [1.2, 7.63, 8.67], [9.19, 6.83, 7.29], [10.56, 5.91, 3.57], [2.78, 3.24, 0.03], [7.54, 9.71, 2.81], [0.83, 2.04, 6.99], [3.03, 9.53, 5.46], [1.48, 10.71, 0.16], [0.92, 0.28, 4.38], [9.26, 9.92, 10.81], [10.1, 2.6, 3.57], [7.38, 1.57, 3.2], [8.15, 6.45, 4.91], [5.49, 10.39, 4.22], [3.5, 1.6, 4.81], [3.96, 4.28, 5.34], [7.26, 5.56, 10.85], [3.77, 8.63, 7.97], [3.63, 2.93, 8.06], [1.52, 5.75, 0.09], [8.12, 2.81, 0.5], [8.7, 7.09, 1.92], [3.42, 5.78, 8.51], [5.92, 7.03, 8.97], [10.17, 0.3, 1.99], [8.51, 4.12, 8.21], [3.05, 10.32, 2.51], [6.93, 2.24, 7.6], [0.41, 8.3, 1.63], [6.6, 8.98, 0.18], [10.51, 2.01, 10.14], [2.13, 7.46, 3.64], [4.24, 5.51, 0.02], [8.11, 10.72, 5.52], [4.61, 6.96, 6.17], [7.86, 9.54, 8.28], [5.69, 0.08, 7.23], [9.24, 1.03, 7.88], [1.5, 2.17, 2.24]]}}, "density": {"method": "The volume that VASP's r²SCAN+rVV10 gave after the learned potential's quench.", "known_error": "It was 4% from the measured density (root mean square) in 45 oxide glasses and dense films.", "g_per_cm3": 5.85}, "thermal_conductivity": {"method": "Calculated by the harmonic theory of Allen and Feldman, in r²SCAN+rVV10 without spin, by our plane-wave PAW DFT code. That relaxed the cell's atoms again at its volume, to 0.003 eV/Å, and found its force constants by perturbation theory, at 500 eV and Γ. They were interpolated to 4×4×4 wavevectors, with the long-ranged forces of the Born charges. A mode's diffusivity sums its couplings to the others by the heat flux, and we gave that sum's delta function a Gaussian's standard deviation of 1 meV, which is four spacings of the lower half of the modes. The modes have Bose–Einstein statistics, and the structure is frozen at every temperature. Anharmonicity, the long free paths of sound waves, any electrons' heat and a film's interfaces are left out.", "known_error": "It usually reads low, and it failed its check on films. For about 55 bulk oxide glasses at room temperature, it gave a median 0.8 of the measured value, and 0.65 to 1.1 for eight in ten. About a quarter of those were measured as diffusivities, which we multiplied by our own heat capacities. For 19 oxide and nitride films the median was 0.8 too, but that range was 0.5 to 1.6, and it predicted the changes between one laboratory's films no better than assuming none. In–Zn and In–Ga–Zn oxides read 0.45 to 0.75, and no oxide of Hf or Zr could be checked. Other temperatures are nearly unchecked, and the cold values can be much lower still, as Si₃N₄'s was at 100 K.", "at_300_k_w_per_m_k": 0.719, "along_x_y_and_z_at_300_k_w_per_m_k": [0.727, 0.706, 0.724], "by_temperature_w_per_m_k": {"100 K": 0.43, "150 K": 0.551, "200 K": 0.629, "250 K": 0.682, "300 K": 0.719, "400 K": 0.765, "500 K": 0.79, "600 K": 0.805}}, "dielectric_response": {"method": "Perturbation theory in r²SCAN+rVV10 by our DFT code, on a shifted 2×2×2 mesh, with the ions' part from the harmonic modes at Γ. One soft mode can dominate that part in a cell.", "known_error": "These weren't themselves checked against measurements. In 356 oxide cells both constants were a median 2% above those of a method in VASP, whose static constant erred by about 25% against measured oxides. That one was 1.6 to 1.8 times too high for five of nine films with much La or Zr, and only 0.4 to 0.6 of the four highest measured constants, those of Nb₂O₅, SrTa₂O₆, LaLuO₃ and a bismuth borate.", "electronic_dielectric_constant": 3.88, "static_dielectric_constant": 12.9, "mean_born_charges_e": {"Ga": 2.95, "Ge": 3.38, "In": 3.27, "O": -1.99}}, "run_times": ["r²SCAN+rVV10 relaxation, perturbation theory with a field and Allen–Feldman sums in our DFT code (99 atoms): 566 s on 16 vCPUs (AMD EPYC)."]}